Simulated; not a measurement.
{"series": "Ions by the loss of X from SbX2, in the gas", "what_changes": "the ligand X", "about": "These values are gathered from the members' own records, and the series may have further members that aren't given here. A pair of members is compared in the methods that have both. The methods disagree on it if two put it in opposite orders, each by more than any stated margin, and it's otherwise too close to tell if one is within that margin. Signs are counted likewise. A percentage is null where the mean size is within the margin. Agreement between methods doesn't show that they're right.", "quantities": [{"quantity": "the threshold at 0 K of dissociative attachment, with the electron on what is lost, in eV", "methods_and_checks": ["A threshold is the least energy that an electron has to bring for the parts at rest, with no barrier or resonance calculated, and a negative one means that the step gives out energy. Single points in PySCF, in a triple-zeta basis with diffuse functions (quadruple zeta for CCSD(T)), on ωB97X-D3(BJ) structures, with a shared spin–orbit shift and, unless the value is vertical, zero-point energy. A member may never have been made. Each ion has the lowest form that any start reached. Other isomers weren't searched for, and may lie lower. Thresholds of attachment aren't checked against measurements."], "members": [{"member": "e⁻ + SbH2 → SbH + H⁻ (X = H)", "ωB97M-V": 1.87, "PBE0-D3(BJ)": 1.98, "r²SCAN-D4": 1.92, "B2GP-PLYP-D3(BJ)": 2.03, "CCSD(T)": 1.85}, {"member": "e⁻ + SbMe2 → SbMe + CH3⁻ (X = Me)", "ωB97M-V": 2.24, "PBE0-D3(BJ)": 2.33, "r²SCAN-D4": 2.23, "B2GP-PLYP-D3(BJ)": 2.26, "CCSD(T)": 2.15}, {"member": "e⁻ + SbEt2 → SbEt + C2H5⁻ (X = Et)", "ωB97M-V": 2.37, "PBE0-D3(BJ)": 2.46, "r²SCAN-D4": 2.35, "B2GP-PLYP-D3(BJ)": 2.4, "CCSD(T)": 2.3}, {"member": "e⁻ + Sb(CF3)2 → Sb(CF3) + CF3⁻ (X = CF3, trifluoromethyl)", "ωB97M-V": 0.41, "PBE0-D3(BJ)": 0.58, "r²SCAN-D4": 0.54, "B2GP-PLYP-D3(BJ)": 0.44, "CCSD(T)": 0.35}, {"member": "e⁻ + Sb(vinyl)2 → Sb(vinyl) + C2H3⁻ (X = vinyl, vinyl)", "ωB97M-V": 2.02, "PBE0-D3(BJ)": 2.18, "r²SCAN-D4": 2.11, "B2GP-PLYP-D3(BJ)": 2.1, "CCSD(T)": 1.99}, {"member": "e⁻ + Sb(SiH3)2 → Sb(SiH3) + SiH3⁻ (X = SiH3, silyl)", "ωB97M-V": 0.95, "PBE0-D3(BJ)": 1.05, "r²SCAN-D4": 0.98, "B2GP-PLYP-D3(BJ)": 1.12, "CCSD(T)": 0.9}, {"member": "e⁻ + Sb(SiMe3)2 → Sb(SiMe3) + SiMe3⁻ (X = SiMe3, trimethylsilyl)", "ωB97M-V": 1.66, "PBE0-D3(BJ)": 1.8, "r²SCAN-D4": 1.7, "B2GP-PLYP-D3(BJ)": 1.77, "CCSD(T)": 1.56}, {"member": "e⁻ + SbF2 → SbF + F⁻ (X = F)", "ωB97M-V": 1.17, "PBE0-D3(BJ)": 1.18, "r²SCAN-D4": 1.25, "B2GP-PLYP-D3(BJ)": 1.12, "CCSD(T)": 1.16}, {"member": "e⁻ + SbCl2 → SbCl + Cl⁻ (X = Cl)", "ωB97M-V": -0.36, "PBE0-D3(BJ)": -0.27, "r²SCAN-D4": -0.3, "B2GP-PLYP-D3(BJ)": -0.34, "CCSD(T)": -0.38}, {"member": "e⁻ + SbBr2 → SbBr + Br⁻ (X = Br)", "ωB97M-V": -0.64, "PBE0-D3(BJ)": -0.54, "r²SCAN-D4": -0.58, "B2GP-PLYP-D3(BJ)": -0.58, "CCSD(T)": -0.69}, {"member": "e⁻ + SbI2 → SbI + I⁻ (X = I)", "ωB97M-V": -0.99, "PBE0-D3(BJ)": -0.85, "r²SCAN-D4": -0.93, "B2GP-PLYP-D3(BJ)": -0.85, "CCSD(T)": -1.02}, {"member": "e⁻ + Sb(NH2)2 → Sb(NH2) + NH2⁻ (X = NH2, amido)", "note": "The singlet of Sb(NH2) lies too close to its triplet to be sure of its spin.", "ωB97M-V": 1.95, "PBE0-D3(BJ)": 2.01, "r²SCAN-D4": 1.95, "B2GP-PLYP-D3(BJ)": 1.93, "CCSD(T)": 1.86}, {"member": "e⁻ + Sb(NMe2)2 → Sb(NMe2) + NMe2⁻ (X = NMe2, dimethylamido)", "note": "The singlet of Sb(NMe2) lies too close to its triplet to be sure of its spin.", "ωB97M-V": 1.6, "PBE0-D3(BJ)": 1.6, "r²SCAN-D4": 1.49, "B2GP-PLYP-D3(BJ)": 1.62, "CCSD(T)": 1.6}, {"member": "e⁻ + Sb(OH)2 → Sb(OH) + OH⁻ (X = OH, hydroxo)", "ωB97M-V": 1.69, "PBE0-D3(BJ)": 1.73, "r²SCAN-D4": 1.72, "B2GP-PLYP-D3(BJ)": 1.64, "CCSD(T)": 1.62}, {"member": "e⁻ + Sb(OMe)2 → Sb(OMe) + OCH3⁻ (X = OMe, methoxo)", "ωB97M-V": 1.37, "PBE0-D3(BJ)": 1.32, "r²SCAN-D4": 1.3, "B2GP-PLYP-D3(BJ)": 1.38, "CCSD(T)": 1.36}, {"member": "e⁻ + Sb(OEt)2 → Sb(OEt) + OEt⁻ (X = OEt, ethoxo)", "ωB97M-V": 1.26, "PBE0-D3(BJ)": 1.22, "r²SCAN-D4": 1.18, "B2GP-PLYP-D3(BJ)": 1.26, "CCSD(T)": 1.25}, {"member": "e⁻ + Sb(SH)2 → Sb(SH) + SH⁻ (X = SH, sulfanyl)", "ωB97M-V": 0.18, "PBE0-D3(BJ)": 0.3, "r²SCAN-D4": 0.24, "B2GP-PLYP-D3(BJ)": 0.25, "CCSD(T)": 0.13}], "agreement": {"margin": 0.05, "all methods": {"on_each_member's_sign": {"agree": 17, "disagree": 0}, "on_each_pair's_order": {"agree": 129, "disagree": 3, "too_close_to_tell": 4}}, "PBE0-D3(BJ) against ωB97M-V": {"on_each_member's_sign": {"agree": 17, "disagree": 0}, "on_each_pair's_order": {"agree": 133, "disagree": 0, "too_close_to_tell": 3}, "mean_difference": 0.0782, "mean_absolute_difference_as_percent_of_the_mean_size": 6.6, "mean_absolute_difference_in_changes_between_members_as_percent_of_their_mean_size": 6.5}, "r²SCAN-D4 against ωB97M-V": {"on_each_member's_sign": {"agree": 17, "disagree": 0}, "on_each_pair's_order": {"agree": 132, "disagree": 1, "too_close_to_tell": 3}, "mean_difference": 0.0235, "mean_absolute_difference_as_percent_of_the_mean_size": 4.3, "mean_absolute_difference_in_changes_between_members_as_percent_of_their_mean_size": 6.2}, "B2GP-PLYP-D3(BJ) against ωB97M-V": {"on_each_member's_sign": {"agree": 17, "disagree": 0}, "on_each_pair's_order": {"agree": 132, "disagree": 1, "too_close_to_tell": 3}, "mean_difference": 0.0471, "mean_absolute_difference_as_percent_of_the_mean_size": 4.6, "mean_absolute_difference_in_changes_between_members_as_percent_of_their_mean_size": 6.6}, "CCSD(T) against ωB97M-V": {"on_each_member's_sign": {"agree": 17, "disagree": 0}, "on_each_pair's_order": {"agree": 132, "disagree": 0, "too_close_to_tell": 4}, "mean_difference": -0.0447, "mean_absolute_difference_as_percent_of_the_mean_size": 3.3, "mean_absolute_difference_in_changes_between_members_as_percent_of_their_mean_size": 3.2}}}, {"quantity": "the threshold at 0 K of dissociative ionisation, in eV", "methods_and_checks": ["A threshold is the least energy that an electron has to bring for the parts at rest, with no barrier or resonance calculated, and a negative one means that the step gives out energy. Single points in PySCF, in a triple-zeta basis with diffuse functions (quadruple zeta for CCSD(T)), on ωB97X-D3(BJ) structures, with a shared spin–orbit shift and, unless the value is vertical, zero-point energy. A member may never have been made. Each ion has the lowest form that any start reached. Other isomers weren't searched for, and may lie lower. The check that follows covers only the members that are marked as within it. On 16 measured thresholds of dissociative ionisation (of halomethanes, three hydrides and three carbonyls), ωB97M-V is off by a mean of 0.25 eV (2.1%), which passes the limit of 3% that was set beforehand, as do its trends."], "members": [{"member": "e⁻ + SbH2 → SbH⁺ + H + 2 e⁻ (X = H)", "ωB97M-V": 11.21, "PBE0-D3(BJ)": 11.27, "r²SCAN-D4": 11.44, "B2GP-PLYP-D3(BJ)": 11.12, "CCSD(T)": 11.2}, {"member": "e⁻ + SbMe2 → SbMe⁺ + CH3 + 2 e⁻ (X = Me)", "ωB97M-V": 10.17, "PBE0-D3(BJ)": 10.23, "r²SCAN-D4": 10.18, "B2GP-PLYP-D3(BJ)": 10.11, "CCSD(T)": 10.16}, {"member": "e⁻ + SbEt2 → SbEt⁺ + C2H5 + 2 e⁻ (X = Et)", "ωB97M-V": 9.88, "PBE0-D3(BJ)": 9.91, "r²SCAN-D4": 9.86, "B2GP-PLYP-D3(BJ)": 9.84, "CCSD(T)": 9.93}, {"member": "e⁻ + Sb(CF3)2 → Sb(CF3)⁺ + CF3 + 2 e⁻ (X = CF3, trifluoromethyl)", "ωB97M-V": 11.22, "PBE0-D3(BJ)": 11.14, "r²SCAN-D4": 11.09, "B2GP-PLYP-D3(BJ)": 11.13, "CCSD(T)": 11.21}, {"member": "e⁻ + Sb(vinyl)2 → Sb(vinyl)⁺ + C2H3 + 2 e⁻ (X = vinyl, vinyl)", "ωB97M-V": 10.52, "PBE0-D3(BJ)": 10.55, "r²SCAN-D4": 10.5, "B2GP-PLYP-D3(BJ)": 10.45, "CCSD(T)": 10.53}, {"member": "e⁻ + Sb(SiH3)2 → Sb(SiH3)⁺ + SiH3 + 2 e⁻ (X = SiH3, silyl)", "ωB97M-V": 10.58, "PBE0-D3(BJ)": 10.65, "r²SCAN-D4": 10.64, "B2GP-PLYP-D3(BJ)": 10.56, "CCSD(T)": 10.52}, {"member": "e⁻ + Sb(SiMe3)2 → Sb(SiMe3)⁺ (rearranged) + SiMe3 + 2 e⁻ (X = SiMe3, trimethylsilyl)", "note": "Sb(SiMe3)⁺ has 1 new Sb–C contact at a bonding distance (2.33 Å). So this value isn't comparable with an intact ion's.", "ωB97M-V": 10.19, "PBE0-D3(BJ)": 10.08, "r²SCAN-D4": 9.98, "B2GP-PLYP-D3(BJ)": 10.19, "CCSD(T)": 10.24}, {"member": "e⁻ + SbF2 → SbF⁺ + F + 2 e⁻ (X = F)", "ωB97M-V": 13.07, "PBE0-D3(BJ)": 13.07, "r²SCAN-D4": 13.27, "B2GP-PLYP-D3(BJ)": 13.05, "CCSD(T)": 13.11}, {"member": "e⁻ + SbCl2 → SbCl⁺ + Cl + 2 e⁻ (X = Cl)", "ωB97M-V": 11.58, "PBE0-D3(BJ)": 11.66, "r²SCAN-D4": 11.74, "B2GP-PLYP-D3(BJ)": 11.51, "CCSD(T)": 11.52}, {"member": "e⁻ + SbBr2 → SbBr⁺ + Br + 2 e⁻ (X = Br)", "ωB97M-V": 10.8, "PBE0-D3(BJ)": 10.98, "r²SCAN-D4": 11.05, "B2GP-PLYP-D3(BJ)": 10.83, "CCSD(T)": 10.8}, {"member": "e⁻ + SbI2 → SbI⁺ + I + 2 e⁻ (X = I)", "ωB97M-V": 9.96, "PBE0-D3(BJ)": 10.14, "r²SCAN-D4": 10.13, "B2GP-PLYP-D3(BJ)": 9.99, "CCSD(T)": 9.89}, {"member": "e⁻ + Sb(NH2)2 → Sb(NH2)⁺ + NH2 + 2 e⁻ (X = NH2, amido)", "ωB97M-V": 9.93, "PBE0-D3(BJ)": 9.92, "r²SCAN-D4": 9.89, "B2GP-PLYP-D3(BJ)": 9.84, "CCSD(T)": 9.9}, {"member": "e⁻ + Sb(NMe2)2 → Sb(NMe2)⁺ + NMe2 + 2 e⁻ (X = NMe2, dimethylamido)", "note": "In the reference determinant of B2GP-PLYP-D3(BJ), Sb(NMe2)⁺ is a mixture of spins (⟨S²⟩ is 1.03, against 0.75 for a pure doublet), which makes B2GP-PLYP-D3(BJ) less sure.", "ωB97M-V": 8.92, "PBE0-D3(BJ)": 8.84, "r²SCAN-D4": 8.73, "B2GP-PLYP-D3(BJ)": 8.94, "CCSD(T)": 8.89}, {"member": "e⁻ + Sb(OH)2 → Sb(OH)⁺ + OH + 2 e⁻ (X = OH, hydroxo)", "ωB97M-V": 11.33, "PBE0-D3(BJ)": 11.33, "r²SCAN-D4": 11.4, "B2GP-PLYP-D3(BJ)": 11.3, "CCSD(T)": 11.37}, {"member": "e⁻ + Sb(OMe)2 → Sb(OMe)⁺ + OCH3 + 2 e⁻ (X = OMe, methoxo)", "ωB97M-V": 10.52, "PBE0-D3(BJ)": 10.45, "r²SCAN-D4": 10.46, "B2GP-PLYP-D3(BJ)": 10.51, "CCSD(T)": 10.61}, {"member": "e⁻ + Sb(OEt)2 → Sb(OEt)⁺ + OEt + 2 e⁻ (X = OEt, ethoxo)", "note": "OEt keeps 1 imaginary mode, of up to 64i cm⁻¹, which pushing the atoms that way didn't remove.", "ωB97M-V": 10.35, "PBE0-D3(BJ)": 10.27, "r²SCAN-D4": 10.27, "B2GP-PLYP-D3(BJ)": 10.36, "CCSD(T)": 10.48}, {"member": "e⁻ + Sb(SH)2 → Sb(SH)⁺ + SH + 2 e⁻ (X = SH, sulfanyl)", "ωB97M-V": 10.3, "PBE0-D3(BJ)": 10.39, "r²SCAN-D4": 10.37, "B2GP-PLYP-D3(BJ)": 10.24, "CCSD(T)": 10.25}], "agreement": {"margin": 0.05, "all methods": {"on_each_member's_sign": {"agree": 17, "disagree": 0}, "on_each_pair's_order": {"agree": 119, "disagree": 5, "too_close_to_tell": 12}}, "PBE0-D3(BJ) against ωB97M-V": {"on_each_member's_sign": {"agree": 17, "disagree": 0}, "on_each_pair's_order": {"agree": 128, "disagree": 1, "too_close_to_tell": 7}, "mean_difference": 0.0206, "mean_absolute_difference_as_percent_of_the_mean_size": 0.7, "mean_absolute_difference_in_changes_between_members_as_percent_of_their_mean_size": 10.3}, "r²SCAN-D4 against ωB97M-V": {"on_each_member's_sign": {"agree": 17, "disagree": 0}, "on_each_pair's_order": {"agree": 126, "disagree": 1, "too_close_to_tell": 9}, "mean_difference": 0.0276, "mean_absolute_difference_as_percent_of_the_mean_size": 1.1, "mean_absolute_difference_in_changes_between_members_as_percent_of_their_mean_size": 17.0}, "B2GP-PLYP-D3(BJ) against ωB97M-V": {"on_each_member's_sign": {"agree": 17, "disagree": 0}, "on_each_pair's_order": {"agree": 128, "disagree": 0, "too_close_to_tell": 8}, "mean_difference": -0.0329, "mean_absolute_difference_as_percent_of_the_mean_size": 0.4, "mean_absolute_difference_in_changes_between_members_as_percent_of_their_mean_size": 5.1}, "CCSD(T) against ωB97M-V": {"on_each_member's_sign": {"agree": 17, "disagree": 0}, "on_each_pair's_order": {"agree": 124, "disagree": 1, "too_close_to_tell": 11}, "mean_difference": 0.00471, "mean_absolute_difference_as_percent_of_the_mean_size": 0.4, "mean_absolute_difference_in_changes_between_members_as_percent_of_their_mean_size": 6.5}}}, {"quantity": "the threshold at 0 K of dissociative attachment, with the electron on what remains, in eV", "methods_and_checks": ["A threshold is the least energy that an electron has to bring for the parts at rest, with no barrier or resonance calculated, and a negative one means that the step gives out energy. Single points in PySCF, in a triple-zeta basis with diffuse functions (quadruple zeta for CCSD(T)), on ωB97X-D3(BJ) structures, with a shared spin–orbit shift and, unless the value is vertical, zero-point energy. A member may never have been made. Each ion has the lowest form that any start reached. Other isomers weren't searched for, and may lie lower. Thresholds of attachment aren't checked against measurements."], "members": [{"member": "e⁻ + SbH2 → SbH⁻ + H (X = H)", "ωB97M-V": 1.37, "PBE0-D3(BJ)": 1.32, "r²SCAN-D4": 1.37, "B2GP-PLYP-D3(BJ)": 1.36, "CCSD(T)": 1.35}, {"member": "e⁻ + SbMe2 → SbMe⁻ + CH3 (X = Me)", "ωB97M-V": 1.29, "PBE0-D3(BJ)": 1.29, "r²SCAN-D4": 1.15, "B2GP-PLYP-D3(BJ)": 1.27, "CCSD(T)": 1.21}, {"member": "e⁻ + SbEt2 → SbEt⁻ + C2H5 (X = Et)", "ωB97M-V": 1.07, "PBE0-D3(BJ)": 1.06, "r²SCAN-D4": 0.9, "B2GP-PLYP-D3(BJ)": 1.08, "CCSD(T)": 1.03}, {"member": "e⁻ + Sb(CF3)2 → Sb(CF3)⁻ + CF3 (X = CF3, trifluoromethyl)", "ωB97M-V": 0.37, "PBE0-D3(BJ)": 0.3, "r²SCAN-D4": 0.26, "B2GP-PLYP-D3(BJ)": 0.31, "CCSD(T)": 0.3}, {"member": "e⁻ + Sb(vinyl)2 → Sb(vinyl)⁻ + C2H3 (X = vinyl, vinyl)", "ωB97M-V": 1.55, "PBE0-D3(BJ)": 1.53, "r²SCAN-D4": 1.38, "B2GP-PLYP-D3(BJ)": 1.56, "CCSD(T)": 1.48}, {"member": "e⁻ + Sb(SiH3)2 → Sb(SiH3)⁻ + SiH3 (X = SiH3, silyl)", "ωB97M-V": 0.73, "PBE0-D3(BJ)": 0.73, "r²SCAN-D4": 0.6, "B2GP-PLYP-D3(BJ)": 0.79, "CCSD(T)": 0.64}, {"member": "e⁻ + Sb(SiMe3)2 → Sb(SiMe3)⁻ + SiMe3 (X = SiMe3, trimethylsilyl)", "ωB97M-V": 1.09, "PBE0-D3(BJ)": 1.07, "r²SCAN-D4": 0.92, "B2GP-PLYP-D3(BJ)": 1.11, "CCSD(T)": 0.96}, {"member": "e⁻ + SbF2 → SbF⁻ + F (X = F)", "ωB97M-V": 3.19, "PBE0-D3(BJ)": 3.13, "r²SCAN-D4": 3.3, "B2GP-PLYP-D3(BJ)": 3.25, "CCSD(T)": 3.24}, {"member": "e⁻ + SbCl2 → SbCl⁻ + Cl (X = Cl)", "ωB97M-V": 1.67, "PBE0-D3(BJ)": 1.76, "r²SCAN-D4": 1.81, "B2GP-PLYP-D3(BJ)": 1.7, "CCSD(T)": 1.63}, {"member": "e⁻ + SbBr2 → SbBr⁻ + Br (X = Br)", "ωB97M-V": 0.97, "PBE0-D3(BJ)": 1.18, "r²SCAN-D4": 1.24, "B2GP-PLYP-D3(BJ)": 1.13, "CCSD(T)": 0.99}, {"member": "e⁻ + SbI2 → SbI⁻ + I (X = I)", "ωB97M-V": 0.23, "PBE0-D3(BJ)": 0.49, "r²SCAN-D4": 0.49, "B2GP-PLYP-D3(BJ)": 0.46, "CCSD(T)": 0.26}, {"member": "e⁻ + Sb(NH2)2 → Sb(NH2)⁻ + NH2 (X = NH2, amido)", "ωB97M-V": 1.65, "PBE0-D3(BJ)": 1.64, "r²SCAN-D4": 1.58, "B2GP-PLYP-D3(BJ)": 1.68, "CCSD(T)": 1.62}, {"member": "e⁻ + Sb(NMe2)2 → Sb(NMe2)⁻ + NMe2 (X = NMe2, dimethylamido)", "ωB97M-V": 1.01, "PBE0-D3(BJ)": 0.99, "r²SCAN-D4": 0.9, "B2GP-PLYP-D3(BJ)": 1.11, "CCSD(T)": 1.05}, {"member": "e⁻ + Sb(OH)2 → Sb(OH)⁻ + OH (X = OH, hydroxo)", "ωB97M-V": 2.31, "PBE0-D3(BJ)": 2.27, "r²SCAN-D4": 2.31, "B2GP-PLYP-D3(BJ)": 2.37, "CCSD(T)": 2.33}, {"member": "e⁻ + Sb(OMe)2 → Sb(OMe)⁻ + OCH3 (X = OMe, methoxo)", "ωB97M-V": 1.64, "PBE0-D3(BJ)": 1.56, "r²SCAN-D4": 1.58, "B2GP-PLYP-D3(BJ)": 1.79, "CCSD(T)": 1.75}, {"member": "e⁻ + Sb(OEt)2 → Sb(OEt)⁻ + OEt (X = OEt, ethoxo)", "note": "OEt keeps 1 imaginary mode, of up to 64i cm⁻¹, which pushing the atoms that way didn't remove.", "ωB97M-V": 1.62, "PBE0-D3(BJ)": 1.55, "r²SCAN-D4": 1.56, "B2GP-PLYP-D3(BJ)": 1.78, "CCSD(T)": 1.75}, {"member": "e⁻ + Sb(SH)2 → Sb(SH)⁻ + SH (X = SH, sulfanyl)", "ωB97M-V": 0.99, "PBE0-D3(BJ)": 1.09, "r²SCAN-D4": 1.06, "B2GP-PLYP-D3(BJ)": 1.05, "CCSD(T)": 0.96}], "agreement": {"margin": 0.05, "all methods": {"on_each_member's_sign": {"agree": 17, "disagree": 0}, "on_each_pair's_order": {"agree": 114, "disagree": 13, "too_close_to_tell": 9}}, "PBE0-D3(BJ) against ωB97M-V": {"on_each_member's_sign": {"agree": 17, "disagree": 0}, "on_each_pair's_order": {"agree": 118, "disagree": 3, "too_close_to_tell": 15}, "mean_difference": 0.0124, "mean_absolute_difference_as_percent_of_the_mean_size": 4.9, "mean_absolute_difference_in_changes_between_members_as_percent_of_their_mean_size": 13.1}, "r²SCAN-D4 against ωB97M-V": {"on_each_member's_sign": {"agree": 17, "disagree": 0}, "on_each_pair's_order": {"agree": 117, "disagree": 6, "too_close_to_tell": 13}, "mean_difference": -0.02, "mean_absolute_difference_as_percent_of_the_mean_size": 9.0, "mean_absolute_difference_in_changes_between_members_as_percent_of_their_mean_size": 21.2}, "B2GP-PLYP-D3(BJ) against ωB97M-V": {"on_each_member's_sign": {"agree": 17, "disagree": 0}, "on_each_pair's_order": {"agree": 120, "disagree": 1, "too_close_to_tell": 15}, "mean_difference": 0.0618, "mean_absolute_difference_as_percent_of_the_mean_size": 5.4, "mean_absolute_difference_in_changes_between_members_as_percent_of_their_mean_size": 11.3}, "CCSD(T) against ωB97M-V": {"on_each_member's_sign": {"agree": 17, "disagree": 0}, "on_each_pair's_order": {"agree": 120, "disagree": 1, "too_close_to_tell": 15}, "mean_difference": -0.0118, "mean_absolute_difference_as_percent_of_the_mean_size": 4.4, "mean_absolute_difference_in_changes_between_members_as_percent_of_their_mean_size": 10.6}}}]}